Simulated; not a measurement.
{"formula": "LaCo3Ni2", "space_group": "P6/mmm", "property": "electric field gradients and quadrupole couplings", "method": {"name": "r²SCAN", "program": "our DFT code", "known_error": "In our tests on 74 crystals, none a known magnet or with a U, 83 quadrupole couplings lay typically 10% from the measured ones, but small ones can be far off, and in four salts with nearly degenerate d orbitals Fe's Mössbauer splittings were mostly 1.6 to 3 times too large."}, "notes": ["The gradients are for atoms at rest. Vzz is the tensor's principal value of largest size. A coupling is the size of eQVzz/h, for the isotope's tabulated quadrupole moment Q (Stone, IAEA, INDC(NDS)-0833, 2021).", "The gradient at Ni is less sure than the known error says. In our repeats of gradients over 0.3 × 10²¹ V/m² that passed our other checks, our DFT code's and VASP's sizes differed by over a quarter at 17 of 48 sites of Ni and 12 of 44 of Ir, against 4% of all others.", "The gradients are those of the magnetic state, whose order, uneven filling of the orbitals or slight distortion can give a site a gradient or an asymmetry that the structure's symmetry forbids. Where it makes a site's atoms differ, the largest is given. An NQR line leaves out the hyperfine field of that order, which would split it.", "The remaining notes are on the crystal's structure and ground state.", "r²SCAN puts the magnetic metals Cr, Fe and Co too low in energy beside many of their compounds, so one that has been made can seem unstable, most of all where that element is among its competing phases.", "r²SCAN can give a metal moments that are too large, or that the real one lacks, and can choose the wrong order."], "caution": "Some of these results are doubtful; see the notes after them.", "values": {"sites": {"La": {"Vzz_1e21_V_per_m2": 1.46, "asymmetry": 0.0, "isotope": "139La", "quadrupole_coupling_size_MHz": 7.26, "highest_NQR_line_MHz": 1.56}, "Co": {"Vzz_1e21_V_per_m2": 2.36, "asymmetry": 0.54, "Vzz_axis": "at right angles to c", "isotope": "59Co", "quadrupole_coupling_size_MHz": 24.0, "highest_NQR_line_MHz": 4.98}, "Ni": {"Vzz_1e21_V_per_m2": -2.0, "asymmetry": 0.0, "isotope": "61Ni", "quadrupole_coupling_size_MHz": 7.83, "highest_NQR_line_MHz": 3.92}}}, "structure": {"cell": {"a": 4.908, "c": 4.111}, "sites": [["La", "1a", 0, 0, 0], ["Co", "3g", 0.5, 0, 0.5], ["Ni", "2c", "1/3", "2/3", 0]], "relaxed_in": "r²SCAN", "starting_structure": "a calculated one from the Alexandria database"}, "ground_state": {"method": "r²SCAN", "program": "our DFT code", "energy_above_hull_meV_per_atom": 101, "magnetic_order": "ferromagnetic", "kind_of_order_is_decided_in_this_method": false}, "notes_on_the_results": {"notes": ["By Löwdin's projections, Co's d orbitals hold 7.76 electrons, and dxy + dx²−y² − (dxz + dyz)/2 − dz² is −0.16, with z along the axis of Vzz. These counts move charge from anions to cations, so they compare only between sites with like neighbours, and to about 0.03 electron. A positive imbalance makes Vzz more positive, but uneven p orbitals, which aren't counted, often outweigh it.", "At La and Ni, a coarser mesh of k-points may change the gradient by up to a quarter, or by 0.04 × 10²¹ V/m² where it is small.", "The remaining notes are on the crystal's structure and ground state.", "The magnetic order is undecided, since the lowest states are too close to rank with confidence."]}, "run_times": {"this_property": ["Our DFT code, r²SCAN single point with electric field gradients, 2 runs (6 atoms, spin-polarised): 1.9 min (2,704 k-points) and 5.1 min (5,780 k-points) on 16 vCPUs (Intel Xeon).", "Our DFT code, r²SCAN single point with electric field gradients, with its SCF unconverged, 2 runs (6 atoms, 2,704 k-points, spin-polarised): 5.3 to 14 min each on 4 vCPUs (Intel Xeon).", "Our DFT code, r²SCAN single point (6 atoms, 1,200 k-points, spin-polarised): 3.5 min on 4 vCPUs (Intel Xeon).", "Together these used 3.3 vCPU-hours."]}}